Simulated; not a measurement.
{"formula": "V6PtSi", "space_group": "Pm-3", "property": "orbital make-up of the electronic states", "method": {"name": "r²SCAN, with Löwdin's projections of the states", "program": "our DFT code", "known_error": "In our tests on 61 crystals, our DFT code and VASP agreed within 0.05 eV on a centre and 1 point on a share nine times in ten, but another choice of orbitals often changes a share by 10 to 60% of itself, and typically moves a centre by 0.1 eV, or by 0.3 for an early metal's d and 0.7 for a metal's p."}, "notes": ["Our DFT code projects the states on free atoms' orbitals, made orthogonal by Löwdin's method, and our own script averages over energy, so counts and shares are approximate.", "A shell's centre is the mean energy of the middle 80% of its filled states, over all its element's atoms, and its marks are the means around their 10% and 90% points. Its count includes its share of the bonds, so a formally empty shell has one too.", "Energies are from the Fermi level, and states are counted down to −12 eV, or −17 for V 3d and Si 3p. A shell may have gaps between its marks, so its centre is a mean and needn't be a level. Weight in a distant band can pull a mark far out, and the centre too.", "Densities of states are of both spins, and are converged to about 5%, except beside narrow peaks and in dips. Those at the Fermi level are averaged over about 0.1 eV, so beside a steep edge they take in its tail.", "The rest of the states lies in shells that aren't named, such as most elements' outer s, or in no orbital, as between the atoms. Most metals' empty p shells aren't projected on, so their neighbours' counts and shares take in part of that weight.", "These states are calculated without spin–orbit coupling, which would split Pt 5d."], "structure": {"cell": {"a": 4.734}, "sites": [["V", "6f", 0.2534, 0, 0.5], ["Pt", "1a", 0, 0, 0], ["Si", "1b", 0.5, 0.5, 0.5]], "relaxed_in": "r²SCAN", "starting_structure": "a calculated one, made by putting other elements into a structure from the Materials Project or the Crystallography Open Database and relaxing it with the learned potential PET-OMat"}, "values": {"filled_shells": {"V 3d": {"electrons_per_atom": 4.0, "centre_eV": -1.78, "lower_mark_eV": -4.6, "upper_mark_eV": -0.4}, "Pt 5d": {"electrons_per_atom": 8.7, "centre_eV": -5.02, "lower_mark_eV": -5.6, "upper_mark_eV": -3.2}, "Si 3p": {"electrons_per_atom": 3.2, "centre_eV": -3.85, "lower_mark_eV": -5.7, "upper_mark_eV": -1.9}}, "states_at_the_fermi_level_per_eV_per_atom": 1.41, "mean_states_per_eV_per_atom_in_ranges_from_the_fermi_level": {"−1.5 to 0 eV": 1.1, "−0.3 to 0 eV": 1.04, "0 to 0.3 eV": 1.5, "0 to 1.5 eV": 0.86}, "shares_at_the_fermi_level_percent": {"V 3d": 83, "Pt 5d": 4, "Si 3p": 2, "the rest": 10}, "states_at_the_fermi_level_per_eV_per_atom_of_its_element": {"V 3d": 1.57, "Pt 5d": 0.43, "Si 3p": 0.27}}, "ground_state": {"method": "r²SCAN", "program": "our DFT code", "energy_above_hull_meV_per_atom": 18, "magnetic_order": "none"}, "notes_on_the_results": {"notes": ["Within 1.5 eV of the Fermi level the density of states, per eV and atom and averaged over about 0.1 eV, is highest (1.83) at −1.20 eV. It stays above half of that from −2.08 to −0.83 eV, which reaches beyond those 1.5 eV. Within 1.5 eV of the Fermi level it is lowest (0.42) at +0.55 eV."]}, "run_times": {"this_property": ["Our DFT code, r²SCAN single point with density of states (8 atoms, 8×8×8 k-mesh, 14×14×14 k-mesh for the density of states): 29 s on 4 vCPUs (AMD EPYC)."]}}